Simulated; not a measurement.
{"formula": "C6H10O3", "space_group": "P3_2", "property": "refractive index and optical absorption", "method": {"name": "r²SCAN+rVV10 by independent particles, moved to HSE06's gap, without excitons, local fields, phonons or spin–orbit coupling", "program": "dft", "known_error": "In our tests on three crystals of molecules or rare-gas atoms the refractive index was 6 to 9% too high, partly because their relaxed cells are denser than the measured ones."}, "notes": ["The onsets rest on HSE06's gap, which is too narrow in such crystals, and leave out excitons, which lower a real edge and so take back much of that error, or reverse it. In our two tests, that gap lay 0.3 and 0.4 eV above the measured edge of absorption.", "The remaining notes are on the crystal's structure and ground state.", "In a crystal of molecules, the gap in r²SCAN+rVV10 was typically 35 to 45% narrower than by G₀W₀ in our tests."], "structure": {"cell": {"a": 9.548, "c": 5.949}, "sites": [["C", "3a", 0.0057, 0.3481, 0], ["C", "3a", 0.0765, 0.4923, 0.8393], ["C", "3a", 0.1157, 0.3816, 0.2017], ["C", "3a", 0.2295, 0.0395, 0.2041], ["C", "3a", 0.3524, 0.1962, 0.0937], ["C", "3a", 0.4686, 0.1648, 0.4078], ["H", "3a", 0.0363, 0.8421, 0.1196], ["H", "3a", 0.0699, 0.2785, 0.3162], ["H", "3a", 0.0899, 0.5994, 0.9256], ["H", "3a", 0.126, 0.4844, 0.2969], ["H", "3a", 0.1951, 0.518, 0.7797], ["H", "3a", 0.1645, 0.0715, 0.3297], ["H", "3a", 0.1761, 0.7628, 0.4805], ["H", "3a", 0.4253, 0.2057, 0.5496], ["H", "3a", 0.4705, 0.0003, 0.0256], ["H", "3a", 0.5866, 0.1801, 0.4454], ["O", "3a", 0.0655, 0.1902, 0.7083], ["O", "3a", 0.3395, 0.2541, 0.9184], ["O", "3a", 0.4873, 0.2683, 0.215]], "relaxed_in": "r²SCAN+rVV10", "starting_structure": "a measured one from the Crystallography Open Database"}, "values": {"refractive_index_at_long_wavelengths": 1.57, "electronic_permittivity": 2.45, "refractive_index_at_589_nm": 1.58, "refractive_index_at_589_nm_by_polarisation": {"across c": 1.56, "along c": 1.61}, "birefringence_at_long_wavelengths": 0.049, "birefringence_at_589_nm": 0.052, "abbe_number": 67, "onset_of_direct_absorption_at_1_per_μm_eV": 6.39, "onset_above_band_gap_eV": 0.12, "onset_of_direct_absorption_at_10_per_μm_eV": 6.51, "direct_absorption_at_589_nm_per_μm": 0, "efficiency_of_an_ideal_solar_cell_0.5_μm_thick_by_direct_absorption_percent": 0.0}, "ground_state": {"method": "r²SCAN+rVV10", "program": "dft", "energy_above_hull_meV_per_atom": 152, "magnetic_order": "none"}, "notes_on_the_results": {"notes": ["Every transition is moved up by 1.28 eV, which makes the least direct gap 6.28 eV, as in HSE06. That is also its band gap.", "The transition across r²SCAN+rVV10's least direct gap, at Γ, is weak: its Kane energy 2|p|²/m is 0.10 eV, as a mean over polarisations (0.00 across c and 0.30 along c). The first transition at that point whose mean Kane energy is 1 eV or more lies 1.03 eV higher.", "Some polarisation reaches 1 per μm at 6.30 eV, and at 6.42 eV all of them do, a spread of 0.12 eV. By axis, it is first reached at 6.42 eV across c and 6.30 eV along c.", "Up to 13 eV, the mean ε₂, smoothed by 0.1 eV, has peaks of 0.49 at 6.6 eV, 1.4 at 7.6 eV, 0.64 at 8.6 eV and 2.1 at 10.5 eV.", "The remaining notes are on the crystal's structure and ground state.", "Its volume ends 6% smaller than in the measured structure from which it began. The calculation leaves out thermal and zero-point expansion.", "Another structure of this formula, a measured one (COD 1564307) in space group P2_1/c, made of separate C₆H₁₀O₃ molecules whose atoms are bonded differently, lies 21 meV per atom below the crystal."]}, "run_times": {"this_property": ["HSE06 single point with band energies (57 atoms, 16 k-points, bands at 1 k-point): 47 s on 16 vCPUs (Intel Xeon).", "r²SCAN+rVV10 single point with independent-particle optics (57 atoms, 36 k-points, 202 bands, k·p interpolation between the k-points): 55 s on 16 vCPUs (Intel Xeon).", "r²SCAN+rVV10 single point with independent-particle optics (57 atoms, 36 k-points, 1 k-point for the optics, 87 empty bands): 19 s on 16 vCPUs (Intel Xeon).", "Together these used 32 vCPU-minutes."]}}